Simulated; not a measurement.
{"series": "on bare Cu(111): MCl₄ dissociates at its bond to Cl", "what_changes": "the central atom M", "about": "These values are gathered from the members' own records, and the series may have further members that aren't given here. A pair of members is compared in the methods that have both. The methods disagree on it if two put it in opposite orders, each by more than any stated margin, and it's otherwise too close to tell if one is within that margin. Signs are counted likewise. A percentage is null where the mean size is within the margin. Agreement between methods doesn't show that they're right.", "quantities": [{"quantity": "the barrier from the lowest earlier minimum on the surface to the saddle, in eV", "methods_and_checks": ["Plane-wave PAW DFT on slabs in the DFT code, with no zero-point terms. A learned potential proposed the structures, r²SCAN+rVV10 converged them, and any other method is a single point on those. This sort of step missed our check against measurements. Against 10 barriers from the gas to the dissociation of H₂, CH₄ and NH₃ on elemental metals, derived from experiments, r²SCAN+rVV10 was off by 0.34 eV on average (55% of their mean size), and too low in 9. Of 24 differences over 0.3 eV between those cases, r²SCAN+rVV10 had the right sign in 24, and was off by 0.26 eV (35%) on average. Most of the references are for a rigid face, where ours relaxes. That of H₂ on Ru is on the way in from the gas, where ours is a later saddle. No precursor was checked. RPBE has no dispersion term, so can put a state that dispersion binds, as it does a large adsorbed molecule, far too high. The methods' agreement is therefore also counted without it."], "members": [{"member": "Hf", "r²SCAN+rVV10": 0.13, "rev-vdW-DF2": 0.11, "RPBE": 0.17}, {"member": "Si", "r²SCAN+rVV10": 0.78, "rev-vdW-DF2": 0.82, "RPBE": 1.37}], "agreement": {"margin": 0.03, "all methods but RPBE": {"on_each_member's_sign": {"agree": 2, "disagree": 0}, "on_each_pair's_order": {"agree": 1, "disagree": 0}}, "all methods": {"on_each_member's_sign": {"agree": 2, "disagree": 0}, "on_each_pair's_order": {"agree": 1, "disagree": 0}}, "rev-vdW-DF2 against r²SCAN+rVV10": {"on_each_member's_sign": {"agree": 2, "disagree": 0}, "on_each_pair's_order": {"agree": 1, "disagree": 0}, "mean_difference": 0.01, "mean_absolute_difference_as_percent_of_the_mean_size": 6.6, "mean_absolute_difference_in_changes_between_members_as_percent_of_their_mean_size": 9.2}, "RPBE against r²SCAN+rVV10": {"on_each_member's_sign": {"agree": 2, "disagree": 0}, "on_each_pair's_order": {"agree": 1, "disagree": 0}, "mean_difference": 0.315, "mean_absolute_difference_as_percent_of_the_mean_size": 69.2, "mean_absolute_difference_in_changes_between_members_as_percent_of_their_mean_size": 84.6}}}, {"quantity": "the largest rise on the whole way from the reactants to the products, any desorption included, in eV", "methods_and_checks": ["Plane-wave PAW DFT on slabs in the DFT code, with no zero-point terms. A learned potential proposed the structures, r²SCAN+rVV10 converged them, and any other method is a single point on those. This sort of step missed our check against measurements. Against 10 barriers from the gas to the dissociation of H₂, CH₄ and NH₃ on elemental metals, derived from experiments, r²SCAN+rVV10 was off by 0.34 eV on average (55% of their mean size), and too low in 9. Of 24 differences over 0.3 eV between those cases, r²SCAN+rVV10 had the right sign in 24, and was off by 0.26 eV (35%) on average. Most of the references are for a rigid face, where ours relaxes. That of H₂ on Ru is on the way in from the gas, where ours is a later saddle. No precursor was checked. RPBE has no dispersion term, so can put a state that dispersion binds, as it does a large adsorbed molecule, far too high. The methods' agreement is therefore also counted without it."], "members": [{"member": "Hf", "r²SCAN+rVV10": 0.13, "rev-vdW-DF2": 0.11, "RPBE": 0.86}, {"member": "Si", "r²SCAN+rVV10": 0.78, "rev-vdW-DF2": 0.82, "RPBE": 1.72}], "agreement": {"margin": 0.03, "all methods but RPBE": {"on_each_member's_sign": {"agree": 2, "disagree": 0}, "on_each_pair's_order": {"agree": 1, "disagree": 0}}, "all methods": {"on_each_member's_sign": {"agree": 2, "disagree": 0}, "on_each_pair's_order": {"agree": 1, "disagree": 0}}, "rev-vdW-DF2 against r²SCAN+rVV10": {"on_each_member's_sign": {"agree": 2, "disagree": 0}, "on_each_pair's_order": {"agree": 1, "disagree": 0}, "mean_difference": 0.01, "mean_absolute_difference_as_percent_of_the_mean_size": 6.6, "mean_absolute_difference_in_changes_between_members_as_percent_of_their_mean_size": 9.2}, "RPBE against r²SCAN+rVV10": {"on_each_member's_sign": {"agree": 2, "disagree": 0}, "on_each_pair's_order": {"agree": 1, "disagree": 0}, "mean_difference": 0.835, "mean_absolute_difference_as_percent_of_the_mean_size": 183.5, "mean_absolute_difference_in_changes_between_members_as_percent_of_their_mean_size": 32.3}}}, {"quantity": "the saddle's energy from the gas, in eV", "methods_and_checks": ["Plane-wave PAW DFT on slabs in the DFT code, with no zero-point terms. A learned potential proposed the structures, r²SCAN+rVV10 converged them, and any other method is a single point on those. This sort of step missed our check against measurements. Against 10 barriers from the gas to the dissociation of H₂, CH₄ and NH₃ on elemental metals, derived from experiments, r²SCAN+rVV10 was off by 0.34 eV on average (55% of their mean size), and too low in 9. Of 24 differences over 0.3 eV between those cases, r²SCAN+rVV10 had the right sign in 24, and was off by 0.26 eV (35%) on average. Most of the references are for a rigid face, where ours relaxes. That of H₂ on Ru is on the way in from the gas, where ours is a later saddle. No precursor was checked. RPBE has no dispersion term, so can put a state that dispersion binds, as it does a large adsorbed molecule, far too high. The methods' agreement is therefore also counted without it."], "members": [{"member": "Hf", "r²SCAN+rVV10": -1.11, "rev-vdW-DF2": -0.63, "RPBE": 0.82}, {"member": "Si", "r²SCAN+rVV10": 0.29, "rev-vdW-DF2": 0.47, "RPBE": 1.72}], "agreement": {"margin": 0.03, "all methods but RPBE": {"on_each_member's_sign": {"agree": 2, "disagree": 0}, "on_each_pair's_order": {"agree": 1, "disagree": 0}}, "all methods": {"on_each_member's_sign": {"agree": 1, "disagree": 1}, "on_each_pair's_order": {"agree": 1, "disagree": 0}}, "rev-vdW-DF2 against r²SCAN+rVV10": {"on_each_member's_sign": {"agree": 2, "disagree": 0}, "on_each_pair's_order": {"agree": 1, "disagree": 0}, "mean_difference": 0.33, "mean_absolute_difference_as_percent_of_the_mean_size": 47.1, "mean_absolute_difference_in_changes_between_members_as_percent_of_their_mean_size": 21.4}, "RPBE against r²SCAN+rVV10": {"on_each_member's_sign": {"agree": 1, "disagree": 1}, "on_each_pair's_order": {"agree": 1, "disagree": 0}, "mean_difference": 1.68, "mean_absolute_difference_as_percent_of_the_mean_size": 240.0, "mean_absolute_difference_in_changes_between_members_as_percent_of_their_mean_size": 35.7}}}, {"quantity": "the adsorption energy, in eV", "methods_and_checks": ["Plane-wave PAW DFT on slabs in the DFT code, with no zero-point terms. A learned potential proposed the structures, r²SCAN+rVV10 converged them, and any other method is a single point on those. This sort of step missed our check against measurements. Against 10 barriers from the gas to the dissociation of H₂, CH₄ and NH₃ on elemental metals, derived from experiments, r²SCAN+rVV10 was off by 0.34 eV on average (55% of their mean size), and too low in 9. Of 24 differences over 0.3 eV between those cases, r²SCAN+rVV10 had the right sign in 24, and was off by 0.26 eV (35%) on average. Most of the references are for a rigid face, where ours relaxes. That of H₂ on Ru is on the way in from the gas, where ours is a later saddle. No precursor was checked. RPBE has no dispersion term, so can put a state that dispersion binds, as it does a large adsorbed molecule, far too high. The methods' agreement is therefore also counted without it."], "members": [{"member": "Hf", "r²SCAN+rVV10": -1.24, "rev-vdW-DF2": -0.72, "RPBE": 0.86}, {"member": "Si", "r²SCAN+rVV10": -0.48, "rev-vdW-DF2": -0.35, "RPBE": 0.35}], "agreement": {"margin": 0.03, "all methods but RPBE": {"on_each_member's_sign": {"agree": 2, "disagree": 0}, "on_each_pair's_order": {"agree": 1, "disagree": 0}}, "all methods": {"on_each_member's_sign": {"agree": 0, "disagree": 2}, "on_each_pair's_order": {"agree": 0, "disagree": 1}}, "rev-vdW-DF2 against r²SCAN+rVV10": {"on_each_member's_sign": {"agree": 2, "disagree": 0}, "on_each_pair's_order": {"agree": 1, "disagree": 0}, "mean_difference": 0.325, "mean_absolute_difference_as_percent_of_the_mean_size": 37.8, "mean_absolute_difference_in_changes_between_members_as_percent_of_their_mean_size": 51.3}, "RPBE against r²SCAN+rVV10": {"on_each_member's_sign": {"agree": 0, "disagree": 2}, "on_each_pair's_order": {"agree": 0, "disagree": 1}, "mean_difference": 1.47, "mean_absolute_difference_as_percent_of_the_mean_size": 170.3, "mean_absolute_difference_in_changes_between_members_as_percent_of_their_mean_size": 167.1}}}, {"quantity": "the reaction energy, in eV", "methods_and_checks": ["Plane-wave PAW DFT on slabs in the DFT code, with no zero-point terms. A learned potential proposed the structures, r²SCAN+rVV10 converged them, and any other method is a single point on those. This sort of step missed our check against measurements. Against 10 barriers from the gas to the dissociation of H₂, CH₄ and NH₃ on elemental metals, derived from experiments, r²SCAN+rVV10 was off by 0.34 eV on average (55% of their mean size), and too low in 9. Of 24 differences over 0.3 eV between those cases, r²SCAN+rVV10 had the right sign in 24, and was off by 0.26 eV (35%) on average. Most of the references are for a rigid face, where ours relaxes. That of H₂ on Ru is on the way in from the gas, where ours is a later saddle. No precursor was checked. RPBE has no dispersion term, so can put a state that dispersion binds, as it does a large adsorbed molecule, far too high. The methods' agreement is therefore also counted without it."], "members": [{"member": "Hf", "r²SCAN+rVV10": -1.23, "rev-vdW-DF2": -0.73, "RPBE": 0.67}, {"member": "Si", "r²SCAN+rVV10": -1.48, "rev-vdW-DF2": -1.03, "RPBE": 0.32}], "agreement": {"margin": 0.03, "all methods but RPBE": {"on_each_member's_sign": {"agree": 2, "disagree": 0}, "on_each_pair's_order": {"agree": 1, "disagree": 0}}, "all methods": {"on_each_member's_sign": {"agree": 0, "disagree": 2}, "on_each_pair's_order": {"agree": 1, "disagree": 0}}, "rev-vdW-DF2 against r²SCAN+rVV10": {"on_each_member's_sign": {"agree": 2, "disagree": 0}, "on_each_pair's_order": {"agree": 1, "disagree": 0}, "mean_difference": 0.475, "mean_absolute_difference_as_percent_of_the_mean_size": 35.1, "mean_absolute_difference_in_changes_between_members_as_percent_of_their_mean_size": 20.0}, "RPBE against r²SCAN+rVV10": {"on_each_member's_sign": {"agree": 0, "disagree": 2}, "on_each_pair's_order": {"agree": 1, "disagree": 0}, "mean_difference": 1.85, "mean_absolute_difference_as_percent_of_the_mean_size": 136.5, "mean_absolute_difference_in_changes_between_members_as_percent_of_their_mean_size": 40.0}}}]}